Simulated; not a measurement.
{"formula": "Ag2Zn", "space_group": "C2/c", "property": "electric field gradients and quadrupole couplings", "method": {"name": "r²SCAN", "program": "dft", "known_error": "In our tests on 74 crystals, 83 quadrupole couplings of various elements lay typically 10% from the measured ones, and within 25% four times in five, though small ones can be far off."}, "notes": ["The gradients are for atoms at rest. Vzz is the tensor's principal value of largest size. A coupling is the size of eQVzz/h, for the isotope's tabulated quadrupole moment Q (Stone, IAEA, INDC(NDS)-0833, 2021)."], "caution": "Some of these results are doubtful; see the notes after them.", "structure": {"cell": {"a": 8.35, "b": 4.963, "c": 5.583, "beta": 122.91}, "sites": [["Ag", "8f", 0.1697, 0.0929, 0.2501], ["Zn", "4e", 0, 0.5902, 0.25]], "relaxed_in": "r²SCAN", "starting_structure": "a guess, made by putting other elements into another crystal's structure, and relaxing or resizing it with learned potentials"}, "values": {"sites": {"Ag": {"Vzz_1e21_V_per_m2": -1.8, "asymmetry": 0.83}, "Zn": {"Vzz_1e21_V_per_m2": 0.82, "asymmetry": 0.86, "Vzz_axis": "at 73° to its shortest bond (to Ag)", "isotope": "67Zn", "quadrupole_coupling_size_MHz": 2.43, "highest_NQR_line_MHz": 0.658}}}, "ground_state": {"method": "r²SCAN", "program": "dft", "energy_above_hull_meV_per_atom": 21, "magnetic_order": "none"}, "notes_on_the_results": {"notes": ["At Zn, a coarser mesh of k-points changes the gradient by 7%.", "At Ag, a coarser mesh of k-points may change the gradient by up to a quarter, or by 0.04 × 10²¹ V/m² where it is small.", "Where the asymmetry is near 1, Vzz's sign and axis say little.", "The remaining notes are on the crystal's structure and ground state.", "The crystal lies 21 meV per atom above another structure of this formula, one from Alexandria in space group P-62m."]}, "run_times": {"this_property": ["r²SCAN single point with electric field gradients, 2 runs (6 atoms): 18 s (2,028 k-points) and 36 s (4,335 k-points) on 16 vCPUs (Intel Xeon)."]}}